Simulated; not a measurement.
{"formula": "Nb6MnGa2", "space_group": "P-62m", "property": "plasma frequency and Fermi velocity", "method": {"name": "r²SCAN", "program": "The DFT code and BoltzTraP2 26.3.1", "known_error": "In our tests on 28 metals, its plasma frequencies missed the measured ones by 13% in the median and were mostly too high, most of all in the magnets Fe and FeSn, at 1.7 and 2.6 times the measured."}, "notes": ["BoltzTraP2 interpolated the bands from 315 irreducible k-points. The sums over the Fermi surface are at 300 K, without spin–orbit coupling. The plasma frequency is Drude's, unscreened. All electrons are taken to have one mean free path λ, which isn't calculated. Correlations that make electrons heavier are left out.", "These are the figures of the magnetic order that is given, and can change much with that order.", "The remaining notes are on the crystal's structure and ground state.", "r²SCAN can give a metal moments that are too large, or that the real one lacks, and can choose the wrong order."], "structure": {"cell": {"a": 7.235, "c": 3.327}, "sites": [["Nb", "3f", 0.4134, 0, 0], ["Nb", "3g", 0.7444, 0, 0.5], ["Mn", "1a", 0, 0, 0], ["Ga", "2d", "1/3", "2/3", 0.5]], "relaxed_in": "r²SCAN", "starting_structure": "a calculated one from the Alexandria database"}, "values": {"plasma_frequency_eV": 3.55, "rms_fermi_velocity_1e5_m_per_s": 3.29, "resistivity_times_mean_free_path_1e-16_ohm_m2": 14.1, "lowest_plasma_frequency_eV": 2.21, "highest_plasma_frequency_eV": 5.3, "resistivity_times_mean_free_path_along_best_axis_1e-16_ohm_m2": 6.53, "resistivity_times_mean_free_path_along_worst_axis_1e-16_ohm_m2": 33.2, "spin_polarisation_of_current_percent": 4}, "ground_state": {"method": "r²SCAN", "program": "dft", "energy_above_hull_meV_per_atom": 68, "magnetic_order": "ferromagnetic"}, "notes_on_the_results": {"notes": ["The plasma frequency is 2.21 eV in the ab plane and 5.30 along c, with a root mean square of 3.55.", "The resistivity times λ is 33.2 × 10⁻¹⁶ Ω m² in the ab plane and 6.53 along c, with a harmonic mean of 14.1.", "The mean plasma frequency is 2.56 eV for the majority spin and 2.46 eV for the minority spin, which add in squares. In these sums the two spins have 0.31 and 0.44 states per eV and atom, with root-mean-square velocities of 3.69 and 2.97 × 10⁵ m/s. With one relaxation time, the current's spin polarisation is 4%, in favour of the majority spin."]}, "run_times": {"this_property": ["r²SCAN single point with band energies, 5 runs (9 atoms, 735 k-points, spin-polarised): from 22 s (bands at 64 k-points) to 41 s (bands at 320 k-points) on 16 vCPUs (AMD EPYC), summing to 2.6 min.", "BoltzTraP2, band interpolation and Boltzmann transport, 3 runs (9 atoms, 18 bands): from 6 s (64 irreducible k-points) to 7 s (315 irreducible k-points) on 4 vCPUs (Intel Xeon), summing to 19 s.", "Together these used 42 vCPU-minutes."]}}